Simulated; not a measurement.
{"material": "amorphous Bi₆₃Pb₂₄Zn₁₃ oxide", "nominal_atomic_percent": {"Bi": 27.21, "O": 56.8, "Pb": 10.37, "Zn": 5.62}, "how_its_cells_were_made": "The learned potential PET-MAD-S 1.6 cooled 6 melts of about 102 atoms (starting temperature 4000 to 4400 K) at 88 to 97 K/ps, with its pressure corrected to DFT's, to 45% of their starting temperature, and then to 300 K in a few ps. VASP, in r²SCAN+rVV10 without spin, then relaxed each glass's atoms and volume at 0 K. Springs kept the hot anions from pairing. So fast a quench leaves more disorder than a real glass has, and the composition may really crystallise or unmix.", "cell": "Number 4 of 6. One cell's values scatter about the glass's.", "atoms_in_the_cell": {"Bi": 28, "O": 59, "Pb": 11, "Zn": 6}, "structure": {"method": "A learned potential's quench, last relaxed in r²SCAN+rVV10 by our DFT code.", "cubic_cell_side_angstrom": 12.285, "positions_angstrom": {"Bi": [[12.1, 7.71, 10.8], [9.26, 9.82, 0.89], [10.23, 8.16, 7.67], [7.41, 2.78, 5.28], [5.55, 9.67, 0.82], [2.91, 11.16, 3.21], [0.47, 1.28, 10.79], [3.32, 2.97, 11.74], [8.51, 6.78, 10.35], [6.68, 5.74, 7.1], [1.94, 2.0, 7.74], [5.18, 11.04, 5.92], [5.53, 8.95, 9.15], [2.08, 6.77, 7.92], [4.36, 3.87, 3.59], [3.57, 8.0, 5.04], [11.4, 10.72, 9.72], [3.35, 6.98, 11.27], [8.43, 12.07, 3.61], [9.58, 6.07, 4.97], [0.83, 5.34, 4.7], [11.2, 0.45, 6.33], [7.53, 8.76, 4.61], [6.88, 4.14, 11.26], [10.86, 2.79, 3.87], [1.87, 10.78, 7.31], [11.13, 4.82, 7.91], [10.73, 6.5, 1.77]], "O": [[3.49, 8.66, 3.07], [6.97, 0.83, 7.75], [1.57, 6.35, 9.97], [9.29, 10.16, 3.0], [3.15, 10.61, 1.05], [8.42, 2.97, 0.35], [2.37, 0.31, 6.25], [4.86, 10.6, 8.05], [4.97, 11.37, 3.4], [1.43, 0.19, 8.79], [9.8, 0.05, 7.89], [2.23, 1.19, 12.08], [8.75, 4.6, 10.28], [11.65, 3.61, 9.74], [2.2, 6.72, 1.08], [10.38, 9.22, 10.77], [3.92, 5.94, 3.66], [8.08, 4.12, 6.94], [0.33, 9.03, 9.23], [5.39, 9.94, 11.01], [11.19, 1.9, 12.24], [7.4, 10.52, 5.9], [4.04, 2.24, 7.57], [12.19, 10.63, 6.59], [3.08, 10.09, 5.44], [5.43, 8.85, 5.55], [3.65, 8.09, 9.35], [10.27, 11.58, 4.89], [0.2, 1.46, 4.28], [10.89, 6.6, 9.37], [0.97, 4.9, 7.82], [2.97, 1.06, 3.14], [0.7, 4.29, 2.89], [11.34, 6.74, 6.68], [10.91, 8.51, 1.31], [6.54, 2.1, 3.09], [6.49, 6.11, 10.35], [2.82, 3.46, 5.06], [6.59, 2.83, 9.67], [9.69, 1.93, 5.41], [9.03, 6.89, 3.01], [0.34, 11.38, 11.35], [11.61, 4.13, 5.48], [3.77, 5.68, 7.48], [2.29, 2.77, 9.76], [9.53, 8.4, 5.47], [7.54, 8.59, 0.95], [5.68, 4.25, 5.62], [8.5, 6.94, 8.01], [4.87, 7.67, 0.6], [7.41, 11.7, 1.61], [7.35, 6.72, 5.34], [2.08, 8.68, 11.58], [1.56, 4.12, 11.9], [9.47, 1.22, 2.39], [3.17, 3.52, 1.65], [11.52, 6.58, 3.85], [8.43, 4.0, 3.85], [8.93, 6.15, 0.32]], "Pb": [[5.21, 1.09, 9.08], [7.26, 6.45, 1.66], [8.01, 11.18, 8.02], [9.22, 0.89, 0.17], [1.22, 1.97, 1.99], [5.52, 0.66, 1.79], [2.73, 10.88, 11.11], [1.46, 8.86, 1.46], [11.22, 9.66, 4.38], [8.56, 2.44, 8.54], [10.65, 4.06, 11.72]], "Zn": [[4.01, 3.97, 6.68], [1.73, 4.92, 1.41], [8.09, 2.91, 2.25], [1.16, 4.4, 9.93], [3.91, 6.97, 2.1], [2.1, 1.61, 4.81]]}}, "density": {"method": "The volume that VASP's r²SCAN+rVV10 gave after the learned potential's quench.", "known_error": "It was 4% from the measured density (root mean square) in 45 oxide glasses and dense films.", "g_per_cm3": 8.48}, "thermal_conductivity": {"method": "Calculated by the harmonic theory of Allen and Feldman, in r²SCAN+rVV10 without spin, by our plane-wave PAW DFT code. That relaxed the cell's atoms again at its volume, to 0.003 eV/Å, and found its force constants by perturbation theory, at 500 eV and Γ. They were interpolated to 4×4×4 wavevectors, with the long-ranged forces of the Born charges. A mode's diffusivity sums its couplings to the others by the heat flux, and we gave that sum's delta function a Gaussian's standard deviation of 0.64 meV, which is four spacings of the lower half of the modes. The modes have Bose–Einstein statistics, and the structure is frozen at every temperature. Anharmonicity, the long free paths of sound waves, any electrons' heat and a film's interfaces are left out.", "known_error": "It usually reads low, and it failed its check on films. For about 55 bulk oxide glasses at room temperature, it gave a median 0.8 of the measured value, and 0.65 to 1.1 for eight in ten. About a quarter of those were measured as diffusivities, which we multiplied by our own heat capacities. For 19 oxide and nitride films the median was 0.8 too, but that range was 0.5 to 1.6, and it predicted the changes between one laboratory's films no better than assuming none. In–Zn and In–Ga–Zn oxides read 0.45 to 0.75, and no oxide of Hf or Zr could be checked. Other temperatures are nearly unchecked, and the cold values can be much lower still, as Si₃N₄'s was at 100 K.", "cautions": ["Some of these results are doubtful; see the notes after them."], "at_300_k_w_per_m_k": 0.453, "along_x_y_and_z_at_300_k_w_per_m_k": [0.414, 0.435, 0.511], "by_temperature_w_per_m_k": {"100 K": 0.259, "150 K": 0.336, "200 K": 0.391, "250 K": 0.428, "300 K": 0.453, "400 K": 0.483, "500 K": 0.499, "600 K": 0.508}, "notes_on_the_results": {"cautions": ["In this cell, some interpolated modes away from Γ are imaginary, and are left out."]}}, "dielectric_response": {"method": "Perturbation theory in r²SCAN+rVV10 by our DFT code, on a shifted 2×2×2 mesh, with the ions' part from the harmonic modes at Γ. One soft mode can dominate that part in a cell.", "known_error": "These weren't themselves checked against measurements. In 356 oxide cells both constants were a median 2% above those of a method in VASP, whose static constant erred by about 25% against measured oxides. That one was 1.6 to 1.8 times too high for five of nine films with much La or Zr, and only 0.4 to 0.6 of the four highest measured constants, those of Nb₂O₅, SrTa₂O₆, LaLuO₃ and a bismuth borate.", "electronic_dielectric_constant": 5.47, "static_dielectric_constant": 28.8, "mean_born_charges_e": {"Bi": 3.9, "O": -2.6, "Pb": 2.86, "Zn": 2.15}}, "run_times": ["r²SCAN+rVV10 relaxation, perturbation theory with a field and Allen–Feldman sums in our DFT code (104 atoms): 1,023 s on 16 vCPUs (AMD EPYC)."]}